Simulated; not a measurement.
{"formula": "Sr3CaHf4O12", "space_group": "Pm", "property": "point defect", "of": {"defect": "Sr vacancy", "site": ["Sr", "1b", 0.4981, 0.5, 0.4436]}, "method": {"name": "HSE06 supercell at one k-point, with the atoms held where r²SCAN left them after a search in PBEsol, and corrected for its size", "program": "VASP 6.6.1, with our DFT code for the band gap and the permittivities, and pydefect 0.10.1 for the correction", "known_error": "This sort of defect wasn't checked systematically, but donors' levels deeper than 0.1 eV were 0.3 eV from measured ones on average, and anion vacancies' 0.5 eV; it binds localised holes less deeply than our study in r²SCAN, by up to 2 eV in the widest gaps."}, "notes": ["At a charge of 0 or above, the vacancy's holes can bond the anions around it in many ways. So further starting structures brought those anions together, or moved one towards the empty site. The most promising new structures, if any, were also relaxed in r²SCAN, and count where it finds them clearly lower. A still lower one isn't ruled out.", "Only the nearest neighbours are listed, so longer bonds may be left out.", "The remaining notes are on the crystal's structure and ground state.", "The gap in r²SCAN is typically 20 to 30% too narrow, by our tests."], "caution": "Some of these results are doubtful; see the notes after them.", "values": {"host_band_gap_eV": 5.91, "stable_charges": null, "transition_levels": [{"charges": "+2/+1", "above_valence_band_eV": 0.48, "below_conduction_band_eV": 5.43}, {"charges": "+1/-1", "above_valence_band_eV": null, "below_conduction_band_eV": null}, {"charges": "-1/-2", "above_valence_band_eV": 0.95, "below_conduction_band_eV": 4.96}]}, "structure": {"cell": {"a": 5.718, "b": 8.121, "c": 5.782, "beta": 90.16}, "sites": [["Sr", "1a", 0, 0, 0], ["Sr", "1a", 0.4846, 0, 0.507], ["Sr", "1b", 0.4981, 0.5, 0.4436], ["Ca", "1b", 0.9856, 0.5, 0.9306], ["Hf", "2c", 0.4928, 0.2525, 0.9738], ["Hf", "2c", 0.9938, 0.2519, 0.4712], ["O", "1a", 0.5635, 0, 0.9655], ["O", "1a", 0.9202, 0, 0.4485], ["O", "1b", 0.0655, 0.5, 0.5124], ["O", "1b", 0.3994, 0.5, 0.9856], ["O", "2c", 0.2092, 0.2093, 0.757], ["O", "2c", 0.2846, 0.2158, 0.2631], ["O", "2c", 0.7085, 0.2872, 0.6882], ["O", "2c", 0.7877, 0.3009, 0.1794]], "relaxed_in": "r²SCAN", "starting_structure": "a calculated one from the Materials Project"}, "ground_state": {"method": "r²SCAN", "program": "our DFT code", "energy_above_hull_meV_per_atom": 8, "magnetic_order": "none"}, "notes_on_the_results": {"notes": ["Charges from +2 to −2 were calculated, in a supercell of 80 atoms whose images lie 11.4 Å apart. There, at one mean-value k-point, away from Γ, VASP relaxed 47 defect structures with PBEsol, and then, with r²SCAN, the best at each charge that the defect held. A relaxation stops, often at its first step in the second functional, once it is predicted to gain under 4 meV more in the first or 8 meV in the second, and that gain is counted. One that runs out of steps may have up to 50 meV left. The size correction (after Kumagai and Oba) uses a static permittivity of 26 to 33 by axis. Of three sites it is on the one that is lowest at a charge of −2, by 0.02 and 0.02 eV in PBEsol. Its other charges were started only there, and on another site its levels may differ.", "VASP then ran HSE06 on five of the defect's structures and on the perfect cell, with the atoms held. Those are the states that were stable in r²SCAN or might become so, and the hybrid hasn't tested any other charge. The valence-band top is the perfect cell's highest level, moved by r²SCAN's step from its k-point to the true top, and the gap of 5.9 eV is HSE06's by our DFT code. These values leave out spin–orbit coupling, which narrows the ground state's gap by 0.09 eV.", "The study in r²SCAN has these doubts. The closed shell at a charge of 0 came out unstable beside a stable open one, from whose structure it wasn't started. So a lower form or spin of it may have been missed, and its energy and levels aren't settled. With the Fermi level at the valence-band top, Ca on Sr's site and a distant vacancy of Ca together cost 1.3 eV less, so there this vacancy may turn into such a pair. By this method a hole also traps itself in the perfect crystal, by 0.63 eV, so no more than the rest of its depth binds it to the defect. The hybrid ran only on its structures, so a level beside a charge of 0 isn't settled here either.", "As the Fermi level rises through the gap, the defect's charge seems to go from +2 to +1, then −1, then −2. (+2/+1) lies 0.48 eV above the valence-band top and 5.43 eV below the conduction-band bottom. (+1/−1) isn't settled, and came out 0.88 eV above the valence-band top and 5.02 eV below the conduction-band bottom. It takes more than one electron at once, but there the charge 0 lies 0.06 eV higher, so near that a negative U isn't shown. (−1/−2) lies 0.95 eV above the valence-band top and 4.96 eV below the conduction-band bottom.", "Counting from the valence-band top, the study from r²SCAN's energies, in the same gap, has (+2/+1) at 0.30 eV; (+1/−1) unsettled at 0.68 eV; (−1/−2) at 1.19 eV. That study's energy at a charge of −1 isn't plain r²SCAN's, whose self-interaction tends to spread a carrier. The trapped hole's energy is taken from its orbital, as calculated in the same structure without that carrier. Not all of that study's levels are settled.", "At a charge of −2, its 8 nearest O (at first 2.51 to 2.81 Å away) move about 0.15 Å outwards. At a charge of −1, with one unpaired electron and 68% of the atoms' spin on one O, its 8 nearest O (at first 2.51 to 2.81 Å away) move about 0.15 Å outwards. At a charge of +1, with one unpaired electron and 89% of the atoms' spin on two O, one O atom nearby moves 1.4 Å, and then has 1 O at 1.37 Å. At a charge of +2, one O atom nearby moves 2.1 Å, and then has 1 O at 1.51 Å, while one other O atom moves 1.5 Å, and 4 atoms have between them formed 2 O–O bonds of 1.52 Å.", "At a charge of +1, HSE06 leaves a force of 1.8 eV/Å, net of any in the perfect cell, on an atom, so that state might gain up to some tenths of an eV by relaxing. With self-interaction taken out, the study in r²SCAN traps a hole 1.19 eV from the valence-band top, at a charge of −1. Methods can differ by half an eV or more on such a carrier, even on one structure.", "In the study in r²SCAN, the last hole at a charge of +2 is bound hardly more deeply, if at all, than one that traps itself in the perfect crystal, which gains 0.63 eV with its self-interaction avoided. So it may belong or pass to the host, and that charge may not be stable. HSE06 often makes so wide a gap too narrow, by a few tenths of an eV or, in the widest, by over 2 eV, so levels may lie further from one edge or both than is given, and one just inside the true gap may be missed."]}, "run_times": {"this_property": ["Our DFT code, r²SCAN single point (20 atoms, 36 k-points): 29 s on 4 vCPUs (Intel Xeon).", "Our DFT code, HSE06 single point with band energies (20 atoms, 24 k-points, bands at 1 k-point): 89 s on 16 vCPUs (Intel Xeon).", "Our DFT code, r²SCAN single point with band energies (20 atoms, 64 k-points, bands at 4 k-points): 43 s on 4 vCPUs (Intel Xeon).", "Our DFT code, r²SCAN DFPT Γ-point phonons, permittivity and Born charges with their ground state (20 atoms, 36 k-points, further k-points of its own for the field's response): 1.8 min on 16 vCPUs (Intel Xeon).", "pydefect, finite-size charge corrections, 50 runs: 1 to 3 s each on 4 vCPUs, summing to 1.9 min.", "Its runs, timed or not, include those on the perfect crystal, and the semilocal search for the defect's structures."]}}